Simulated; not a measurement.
{"series": "Al(N(CH3)2)F*, on the clean faces of conductors", "what_changes": "the face", "about": "These values are gathered from the members' own records, and the series may have further members that aren't given here. A pair of members is compared in the methods that have both. The methods disagree on it if two put it in opposite orders, each by more than any stated margin, and it's otherwise too close to tell if one is within that margin. Signs are counted likewise. A percentage is null where the mean size is within the margin. Agreement between methods doesn't show that they're right.", "quantities": [{"quantity": "the energy of Al(solid) + 2 CH4(g) + NH3(g) + HF(g) → Al(N(CH3)2)F* + 3 H2(g), in eV", "methods_and_checks": ["Plane-wave PAW DFT. rev-vdW-DF2 made the structures and vibrations, from starts that learned potentials proposed, and r²SCAN+rVV10, optB88-vdW and RPBE are single points on those structures. optB88-vdW is close kin to rev-vdW-DF2, so their agreement shows little, and RPBE has no dispersion, so it binds large fragments too weakly. A star marks what is adsorbed. Each fragment is alone in its cell on a clean face, where a film that grows is crowded and rough. Energies are electronic, with no zero-point energy unless they say so. Against 9 binding energies of H, O and small molecules on Ru, Rh and Ir, derived from measurements, the mean absolute error was 0.33 eV (29% of the mean size) in rev-vdW-DF2, 0.49 (43%) in r²SCAN+rVV10, 0.33 (29%) in optB88-vdW and 0.29 (25%) in RPBE. In rev-vdW-DF2, all of them were too strong. RPBE's error is mostly that of NH₃ and two alkanes, which it binds too weakly or not at all. In rev-vdW-DF2, 7 differences between them of over 0.2 eV (0.61 on average) were 25% off, and 100% had the right sign. So rev-vdW-DF2 missed our pass mark (0.2 eV and 25%, with differences under 50% off and 85% right in sign). Trends between faces are barely tested. No measured case had a halogen, a precursor or a large ligand, or was on Mo or a compound. In all 26 whole reactions that were checked against tabulated enthalpies (of metal halides, carbonyls and RuO₄), all four methods put the way from the gaseous precursor to the film too far uphill, by a mean 1.6 to 1.9 eV a molecule (47% to 57% of the mean size). Their spread doesn't show this error, and how it's shared among the steps is unknown."], "members": [{"member": "Al₃Ta(110)", "rev-vdW-DF2": -1.26, "r²SCAN+rVV10": -1.17, "optB88-vdW": -1.49, "RPBE": 0.01}, {"member": "Al₃Ti(110)", "rev-vdW-DF2": -1.47, "r²SCAN+rVV10": -1.38, "optB88-vdW": -1.7, "RPBE": -0.21}, {"member": "CoAl(110)", "rev-vdW-DF2": -1.72, "r²SCAN+rVV10": -1.6, "optB88-vdW": -1.99, "RPBE": -0.36}, {"member": "D0₂₃-ZrAl₃(110)", "rev-vdW-DF2": -1.5, "r²SCAN+rVV10": -1.38, "optB88-vdW": -1.73, "RPBE": -0.24}, {"member": "IrAl(110)", "rev-vdW-DF2": -2.22, "r²SCAN+rVV10": -2.22, "optB88-vdW": -2.51, "RPBE": -0.85}, {"member": "NiAl(100)", "rev-vdW-DF2": -1.87, "r²SCAN+rVV10": -1.78, "optB88-vdW": -2.15, "RPBE": -0.58}, {"member": "NiAl(110)", "rev-vdW-DF2": -1.51, "r²SCAN+rVV10": -1.49, "optB88-vdW": -1.78, "RPBE": -0.15}, {"member": "Ni₂Al₃(10-11)", "rev-vdW-DF2": -1.43, "r²SCAN+rVV10": -1.35, "optB88-vdW": -1.71, "RPBE": -0.19}, {"member": "RhAl(110)", "rev-vdW-DF2": -1.92, "r²SCAN+rVV10": -1.86, "optB88-vdW": -2.21, "RPBE": -0.54}, {"member": "RuAl(100)", "rev-vdW-DF2": -1.22, "r²SCAN+rVV10": -0.97, "optB88-vdW": -1.52, "RPBE": 0.19}, {"member": "RuAl(110)", "rev-vdW-DF2": -1.8, "r²SCAN+rVV10": -1.78, "optB88-vdW": -2.04, "RPBE": -0.37}, {"member": "γ-TiAl(110)", "rev-vdW-DF2": -1.54, "r²SCAN+rVV10": -1.49, "optB88-vdW": -1.79, "RPBE": -0.32}], "agreement": {"margin": 0.05, "all methods but RPBE": {"on_each_member's_sign": {"agree": 12, "disagree": 0}, "on_each_pair's_order": {"agree": 55, "disagree": 0, "too_close_to_tell": 11}}, "all methods": {"on_each_member's_sign": {"agree": 10, "disagree": 1, "too_close_to_tell": 1}, "on_each_pair's_order": {"agree": 52, "disagree": 2, "too_close_to_tell": 12}}, "r²SCAN+rVV10 against rev-vdW-DF2": {"on_each_member's_sign": {"agree": 12, "disagree": 0}, "on_each_pair's_order": {"agree": 56, "disagree": 0, "too_close_to_tell": 10}, "mean_difference": 0.0825, "mean_absolute_difference_as_percent_of_the_mean_size": 5.1, "mean_absolute_difference_in_changes_between_members_as_percent_of_their_mean_size": 20.8}, "optB88-vdW against rev-vdW-DF2": {"on_each_member's_sign": {"agree": 12, "disagree": 0}, "on_each_pair's_order": {"agree": 56, "disagree": 0, "too_close_to_tell": 10}, "mean_difference": -0.263, "mean_absolute_difference_as_percent_of_the_mean_size": 16.2, "mean_absolute_difference_in_changes_between_members_as_percent_of_their_mean_size": 9.0}, "RPBE against rev-vdW-DF2": {"on_each_member's_sign": {"agree": 10, "disagree": 1, "too_close_to_tell": 1}, "on_each_pair's_order": {"agree": 53, "disagree": 0, "too_close_to_tell": 13}, "mean_difference": 1.32, "mean_absolute_difference_as_percent_of_the_mean_size": 81.4, "mean_absolute_difference_in_changes_between_members_as_percent_of_their_mean_size": 24.9}}}]}